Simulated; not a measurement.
{"formula": "ZrCrAl4", "space_group": "Pmma", "property": "magnetic ground state among collinear orders", "method": {"name": "r²SCAN", "program": "dft", "known_error": "On metals of V to Ni other than oxides and halides in our tests, it told rightly whether a magnet has a net moment or is an antiferromagnet in 82 of 96, made strong magnets' net moments 14% too large on average, and gave moments to 13 of 22 that have no magnetic order. Its competing phases and elements may have used any of our builds. Put on one zero, their energies agreed within 0.13 meV per atom in nine of ten, but about one magnetic run in fifty ended in another state."}, "notes": ["The moments are spins alone, and a site's is that within a sphere whose radius is about 0.4 of its atom's shortest bond.", "A label such as Al2 counts that element's sites, in the structure's order.", "r²SCAN puts the magnetic metals Cr, Fe and Co too low in energy beside many of their compounds, so one that has been made can seem unstable, most of all where that element is among its competing phases.", "Plain r²SCAN's moments in the antiferromagnetic metals that we tested were about right where the measured ones are large, but 1 to 2 μB too high where those are about 2 μB or less. Plain r²SCAN also gives moments, small or large, to many metals that have no magnetic order."], "caution": "Some of these results are doubtful; see the notes after them.", "structure": {"cell": {"a": 7.658, "b": 3.987, "c": 6.606}, "sites": [["Zr", "2e", 0.25, 0, 0.3681], ["Cr", "2e", 0.25, 0, 0.7845], ["Al", "2a", 0, 0, 0], ["Al", "2f", 0.25, 0.5, 0.0433], ["Al", "4j", 0.0586, 0.5, 0.6842]], "relaxed_in": "r²SCAN", "starting_structure": "a guess, made by putting other elements into a known structure and scaling its cell"}, "values": {"magnetic_order": "antiferromagnetic", "kind_of_order_is_decided_in_this_method": true, "net_moment_μB_per_formula_unit": 0.0, "site_moments_μB": {"Zr": [0.16, -0.16], "Cr": [2.09, -2.09], "Al2": [0.04, -0.04]}, "list_of_orders": [{"order": "the ground state's order (spins opposed in none of the Cr–Cr pairs at 4.00 Å, all at 4.75 Å, none at 5.34 Å, all at 6.62 Å and none at 6.67 Å)", "energy_meV_per_magnetic_atom": -10.6}, {"order": "parallel spins", "energy_meV_per_magnetic_atom": 0}, {"order": "spins opposed in none of the Cr–Cr pairs at 4.00 Å, half at 4.75 Å, half at 5.34 Å, none at 6.62 Å and half at 6.67 Å", "energy_meV_per_magnetic_atom": 35}, {"order": "spins opposed in all of the Cr–Cr pairs at 4.00 Å, all at 4.75 Å, all at 5.34 Å, none at 6.62 Å and none at 6.67 Å", "energy_meV_per_magnetic_atom": 40}]}, "ground_state": {"method": "r²SCAN", "program": "dft", "energy_above_hull_meV_per_atom": 245}, "notes_on_the_results": {"notes": ["By their coarse meshes of k-points, the list's energies can be several meV off.", "Spins are parallel out to 3.99 Å, and opposed in all of the Cr–Cr pairs at 4.77 Å and in none at 5.37 Å. The spins form (001) layers 2.9 to 3.8 Å apart, two up and two down.", "This is the lowest state found from 18 collinear starts. The list's distances and energies, per Cr, are from rougher runs with fewer k-points, on the structure relaxed from parallel spins. With the two compared states relaxed and with the full k-points, this state lies 16.2 meV per Cr below parallel spins. The list leaves out further states, from +41 up."]}}